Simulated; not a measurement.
{"formula": "Pd2Al", "space_group": "Pnma", "property": "relaxed structure and ground state", "method": {"name": "r²SCAN+rVV10", "program": "dft", "in_general": "The crystal is relaxed with density functional theory in a plane-wave PAW code, using r²SCAN+rVV10, with spin. That is r²SCAN, a meta-GGA functional, with the nonlocal rVV10 term for dispersion forces. DFT starts from a learned potential's guess (PET-MAD or PET-OMat) where that lies near the starting structure, and from the starting structure too where the guess goes far. A few collinear magnetic orders are tried wherever a moment survives, and the relaxation keeps the starting symmetry unless such an order lowers it. All this is at 0 K, for perfectly ordered crystals, without zero-point energy, spin–orbit coupling or a Hubbard U."}, "values": {"volume_Å3_per_atom": 14.19, "density_g_per_cm3": 9.36, "formation_energy_eV_per_atom": -0.824, "cohesive_energy_eV_per_atom": 5.04, "band_gap_eV": 0.0, "magnetic_order": "none"}, "structure": {"cell": {"a": 5.394, "b": 4.066, "c": 7.764}, "sites": [["Pd", "4c", 0.0416, 0.25, 0.2125], ["Pd", "4c", 0.1655, 0.25, 0.567], ["Al", "4c", 0.194, 0.25, 0.8959]], "relaxed_in": "r²SCAN+rVV10", "starting_structure": "a calculated one from the Materials Project", "before_relaxation": {"space_group": "Pnma", "cell": {"a": 5.42, "b": 4.072, "c": 7.813}, "sites": [["Pd", "4c", 0.0426, 0.25, 0.2118], ["Pd", "4c", 0.1658, 0.25, 0.5661], ["Al", "4c", 0.1946, 0.25, 0.8949]]}}, "notes_on_the_results": {"notes": ["Relaxed Pd₂Al: space group Pnma, 12 atoms in the primitive cell, 14.19 Å³ per atom, 9.36 g/cm³", "Neighbours: Pd1 has 5 Al (2 at 2.54, 1 at 2.59 and 2 at 2.86 Å) and 8 Pd at 2.76 to 2.97 Å. Pd2 has 5 Al (2 at 2.54, 2 at 2.56 and 1 at 2.87 Å) and 8 Pd at 2.81 to 2.97 Å. Al has 10 Pd at 2.54 to 2.87 Å. The shortest Al–Al distance is 3.34 Å.", "Formation energy: −0.824 eV per atom, from fcc Pd (space group Fm-3m, ferromagnetic in r²SCAN+rVV10, unlike the real metal; the moments lower it by about 10 meV per atom) and fcc Al (space group Fm-3m).", "Magnetism: no moments. No lower state came from starting with parallel spins.", "Band gap (r²SCAN+rVV10): none, so it is a metal. The density of states at the Fermi level, averaged over about 0.1 eV, is 0.37 per eV per atom."]}, "run_times": {"this_calculation": ["r²SCAN+rVV10 single point, 2 runs (12 atoms): 16 s (210 k-points, light settings) and 19 s (48 k-points, spin-polarised) on 4 vCPUs (AMD EPYC).", "r²SCAN+rVV10 single point, 3 runs (12 atoms): from 6 s to 8 s (both of those: 210 k-points, spin-polarised, light settings) on 16 vCPUs (AMD EPYC), summing to 22 s.", "r²SCAN+rVV10 relaxation, 2 runs (12 atoms): 9 s (240 k-points, 5 steps) and 38 s (540 k-points, 4 steps) on 16 vCPUs.", "r²SCAN+rVV10 single point with band energies (12 atoms, 280 k-points, bands at 240 k-points): 17 s on 16 vCPUs (Intel Xeon).", "Together these used 25 vCPU-minutes."]}}